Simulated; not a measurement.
{"formula": "VCo6Ga5", "space_group": "Cmmm", "property": "orbital make-up of the electronic states", "method": {"name": "r²SCAN, with Löwdin's projections of the states", "program": "our DFT code", "known_error": "In our tests on 61 crystals, our DFT code and VASP agreed within 0.05 eV on a centre and 1 point on a share nine times in ten, but another choice of orbitals often changes a share by 10 to 60% of itself, and typically moves a centre by 0.1 eV, or by 0.3 for an early metal's d and 0.7 for a metal's p."}, "notes": ["Our DFT code projects the states on free atoms' orbitals, made orthogonal by Löwdin's method, and our own script averages over energy, so counts and shares are approximate.", "A shell's centre is the mean energy of the middle 80% of its filled states, over all its element's atoms, and its marks are the means around their 10% and 90% points. Its count includes its share of the bonds, so a formally empty shell has one too.", "Energies are from the Fermi level, and states are counted down to −12 eV, or −17 for V 3d, Ga 4s and Ga 4p. A shell may have gaps between its marks, so its centre is a mean and needn't be a level. Weight in a distant band can pull a mark far out, and the centre too.", "Densities of states are of both spins, and are converged to about 5%, except beside narrow peaks and in dips. Those at the Fermi level are averaged over about 0.1 eV, so beside a steep edge they take in its tail.", "The rest of the states lies in shells that aren't named, such as most elements' outer s, or in no orbital, as between the atoms. Most metals' empty p shells aren't projected on, so their neighbours' counts and shares take in part of that weight.", "The remaining notes are on the crystal's structure and ground state.", "r²SCAN puts the magnetic metals Cr, Fe and Co too low in energy beside many of their compounds, so one that has been made can seem unstable, most of all where that element is among its competing phases.", "r²SCAN can give a metal moments that are too large, or that the real one lacks, and can choose the wrong order."], "caution": "The crystal's structure or ground state is in some doubt; see the notes after the results.", "values": {"filled_shells": {"V 3d": {"electrons_per_atom": 3.9, "centre_eV": -2.75, "lower_mark_eV": -5.0, "upper_mark_eV": -0.9}, "Co 3d": {"electrons_per_atom": 7.9, "centre_eV": -2.23, "lower_mark_eV": -4.2, "upper_mark_eV": -1.0}, "Ga 4s": {"electrons_per_atom": 1.1, "centre_eV": -7.94, "lower_mark_eV": -10.9, "upper_mark_eV": -4.3}, "Ga 4p": {"electrons_per_atom": 2.5, "centre_eV": -4.6, "lower_mark_eV": -9.0, "upper_mark_eV": -1.6}}, "states_at_the_fermi_level_per_eV_per_atom": 0.35, "mean_states_per_eV_per_atom_in_ranges_from_the_fermi_level": {"−1.5 to 0 eV": 0.88, "−0.3 to 0 eV": 0.3, "0 to 0.3 eV": 0.51, "0 to 1.5 eV": 0.77}, "shares_at_the_fermi_level_percent": {"Co 3d": 57, "V 3d": 20, "Ga 4p": 14, "Ga 4s": 2, "the rest": 7}, "states_at_the_fermi_level_per_eV_per_atom_of_its_element": {"V 3d": 0.83, "Co 3d": 0.41, "Ga 4s": 0.018, "Ga 4p": 0.12}}, "structure": {"cell": {"a": 4.029, "b": 12.066, "c": 5.79}, "sites": [["V", "2a", 0, 0, 0], ["Co", "4l", 0, 0.5, 0.2462], ["Co", "8n", 0, 0.1652, 0.2477], ["Ga", "2d", 0, 0, 0.5], ["Ga", "4i", 0, 0.3351, 0], ["Ga", "4j", 0, 0.3332, 0.5]], "relaxed_in": "r²SCAN", "starting_structure": "a calculated one from the Alexandria database"}, "ground_state": {"method": "r²SCAN", "program": "our DFT code", "energy_above_hull_meV_per_atom": 10, "magnetic_order": "antiferromagnetic"}, "notes_on_the_results": {"notes": ["Within 1.5 eV of the Fermi level the density of states, per eV and atom and averaged over about 0.1 eV, is highest (1.80) at the lower end of that range. Within 1.5 eV of the Fermi level it is lowest (0.29) at −0.20 eV.", "The remaining notes are on the crystal's structure and ground state.", "In its magnetic order, a distortion strains the crystal by up to 1.8%, which is averaged out in the structure that is given."]}, "run_times": {"this_property": ["Our DFT code, r²SCAN single point with density of states (24 atoms, 180 k-points, 1,188-point k-mesh for the density of states, spin-polarised): 3.5 min on 16 vCPUs (AMD EPYC)."]}}